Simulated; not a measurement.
{"formula": "Co2NiPdN", "space_group": "P4/mmm", "property": "electric field gradients and quadrupole couplings", "method": {"name": "r²SCAN", "program": "our DFT code", "known_error": "In our tests on 74 crystals, none a known magnet or with a U, 83 quadrupole couplings lay typically 10% from the measured ones, but small ones can be far off, and in four salts with nearly degenerate d orbitals Fe's Mössbauer splittings were mostly 1.6 to 3 times too large."}, "notes": ["The gradients are for atoms at rest. Vzz is the tensor's principal value of largest size. A coupling is the size of eQVzz/h, for the isotope's tabulated quadrupole moment Q (Stone, IAEA, INDC(NDS)-0833, 2021).", "The gradient at Ni is less sure than the known error says. In our repeats of gradients over 0.3 × 10²¹ V/m² that passed our other checks, our DFT code's and VASP's sizes differed by over a quarter at 17 of 48 sites of Ni and 12 of 44 of Ir, against 4% of all others.", "The gradients are those of the magnetic state, whose order, uneven filling of the orbitals or slight distortion can give a site a gradient or an asymmetry that the structure's symmetry forbids. Where it makes a site's atoms differ, the largest is given. An NQR line leaves out the hyperfine field of that order, which would split it.", "The remaining notes are on the crystal's structure and ground state.", "r²SCAN can give a metal moments that are too large, or that the real one lacks, and can choose the wrong order."], "caution": "Some of these results are doubtful; see the notes after them.", "structure": {"cell": {"a": 3.774, "c": 3.814}, "sites": [["Co", "2e", 0, 0.5, 0.5], ["Ni", "1a", 0, 0, 0], ["Pd", "1c", 0.5, 0.5, 0], ["N", "1b", 0, 0, 0.5]], "relaxed_in": "r²SCAN", "starting_structure": "a calculated one from the Alexandria database"}, "values": {"sites": {"Co": {"Vzz_1e21_V_per_m2": 4.31, "asymmetry": 0.55, "Vzz_axis": "along c", "isotope": "59Co", "quadrupole_coupling_size_MHz": 43.7, "highest_NQR_line_MHz": 9.07}, "Ni": {"Vzz_1e21_V_per_m2": 1.32, "asymmetry": 0.0, "isotope": "61Ni", "quadrupole_coupling_size_MHz": 5.16, "highest_NQR_line_MHz": 2.58}, "Pd": {"Vzz_1e21_V_per_m2": null}, "N": {"Vzz_1e21_V_per_m2": 1.01, "asymmetry": 0.0, "isotope": "14N", "quadrupole_coupling_size_MHz": 0.499, "highest_NQR_line_MHz": 0.374}}}, "ground_state": {"method": "r²SCAN", "program": "our DFT code", "energy_above_hull_meV_per_atom": 14, "magnetic_order": "ferromagnetic"}, "notes_on_the_results": {"notes": ["In 10²¹ V/m², Vzz comes out as +1.27 (asymmetry 0.00) at Pd. That isn't given as a value, since it's what is left of large parts that cancel, on which our codes have disagreed.", "By Löwdin's projections, Co's d orbitals hold 7.62 electrons, and dxy + dx²−y² − (dxz + dyz)/2 − dz² is −0.05, with z along the axis of Vzz. These counts move charge from anions to cations, so they compare only between sites with like neighbours, and to about 0.03 electron. A positive imbalance makes Vzz more positive, but uneven p orbitals, which aren't counted, often outweigh it.", "At Ni and N, a coarser mesh of k-points may change the gradient by up to a quarter, or by 0.04 × 10²¹ V/m² where it is small."]}, "run_times": {"this_property": ["Our DFT code, r²SCAN single point with electric field gradients (5 atoms, 6,750 k-points, spin-polarised): 49 s on 16 vCPUs (AMD EPYC).", "Our DFT code, r²SCAN single point with electric field gradients (5 atoms, 3,380 k-points, spin-polarised): 81 s on 4 vCPUs (AMD EPYC).", "Our DFT code, r²SCAN single point (5 atoms, 1,458 k-points, spin-polarised): 56 s on 4 vCPUs (AMD EPYC).", "Together these used 22 vCPU-minutes."]}}